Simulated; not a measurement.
{"formula": "Ba2Ni2In", "space_group": "C2/m", "property": "electric field gradients and quadrupole couplings", "method": {"name": "r²SCAN+rVV10", "program": "our DFT code", "known_error": "In our tests on 74 crystals, none a known magnet or with a U, 83 quadrupole couplings lay typically 10% from the measured ones, but small ones can be far off, and in four salts with nearly degenerate d orbitals Fe's Mössbauer splittings were mostly 1.6 to 3 times too large."}, "notes": ["The gradients are for atoms at rest. Vzz is the tensor's principal value of largest size. A coupling is the size of eQVzz/h, for the isotope's tabulated quadrupole moment Q (Stone, IAEA, INDC(NDS)-0833, 2021).", "Spin–orbit coupling is left out, which can move the gradients at and beside In. In our tests it moved some heavy elements' by next to nothing, and Bi's in Bi₂Se₃ by over half.", "The gradient at Ni is less sure than the known error says. In our repeats of gradients over 0.3 × 10²¹ V/m² that passed our other checks, our DFT code's and VASP's sizes differed by over a quarter at 17 of 48 sites of Ni and 12 of 44 of Ir, against 4% of all others.", "The gradients are those of the magnetic state, whose order, uneven filling of the orbitals or slight distortion can give a site a gradient or an asymmetry that the structure's symmetry forbids. Where it makes a site's atoms differ, the largest is given. An NQR line leaves out the hyperfine field of that order, which would split it."], "caution": "Some of these results are doubtful; see the notes after them.", "values": {"sites": {"Ba": {"Vzz_1e21_V_per_m2": -5.27, "asymmetry": 0.55, "isotope": "137Ba", "quadrupole_coupling_size_MHz": 30.1, "highest_NQR_line_MHz": 15.8}, "Ni": {"Vzz_1e21_V_per_m2": 4.47, "asymmetry": 0.01, "isotope": "61Ni", "quadrupole_coupling_size_MHz": 17.5, "highest_NQR_line_MHz": 8.76}, "In": {"Vzz_1e21_V_per_m2": 21.0, "asymmetry": 0.0, "Vzz_axis": "at 82° to its shortest bond (to Ni)", "isotope": "115In", "quadrupole_coupling_size_MHz": 392, "highest_NQR_line_MHz": 65.3}}}, "structure": {"cell": {"a": 7.693, "b": 4.447, "c": 9.773, "beta": 108.96}, "sites": [["Ba", "4i", 0.2215, 0, 0.7232], ["Ni", "4i", 0.3489, 0, 0.0381], ["In", "2a", 0, 0, 0]], "relaxed_in": "r²SCAN+rVV10", "starting_structure": "a calculated one from the Alexandria database"}, "ground_state": {"method": "r²SCAN+rVV10", "program": "our DFT code", "energy_above_hull_meV_per_atom": 106, "magnetic_order": "antiferromagnetic"}, "notes_on_the_results": {"notes": ["By Löwdin's projections, In's p orbital along the axis of Vzz holds 0.78 electrons, and the two across it 0.91 each on average. These counts move charge from anions to cations, so they compare only between sites with like neighbours, and to about 0.03 electron. In our tests an imbalance of under 0.2 electron followed the gradient poorly.", "At Ba and Ni, a coarser mesh of k-points may change the gradient by up to a quarter, or by 0.04 × 10²¹ V/m² where it is small.", "The remaining notes are on the crystal's structure and ground state.", "The crystal's relaxation began in space group R-3m with 5 atoms in the primitive cell, and didn't keep that symmetry.", "Each spin is spread over several atoms or lies between them. The spin density's absolute value adds up to 0.71 μB per formula unit, and the moments within atomic spheres, without their signs, to 0.04. The state that counts as parallel spins has a net moment of 0.91 μB per formula unit. DFT often gives a metal weak moments that the real one lacks, so this one's may not be real.", "Against the structure on which the magnetic orders were first compared, the lowest one's relaxation strains the crystal by up to 10.6% and shifts atoms by up to 0.56 Å."]}, "run_times": {"this_property": ["Our DFT code, r²SCAN+rVV10 single point with electric field gradients, 2 runs (10 atoms, spin-polarised): 8.6 min (588 k-points) and 14 min (1,296 k-points) on 16 vCPUs (Intel Xeon).", "Our DFT code, r²SCAN+rVV10 single point with electric field gradients (10 atoms, 1,296 k-points, spin-polarised): 11 min on 32 vCPUs (Intel Xeon).", "Our DFT code, r²SCAN+rVV10 single point with electric field gradients (10 atoms, 588 k-points, spin-polarised): 20 min on 4 vCPUs (Intel Xeon).", "Our DFT code, r²SCAN+rVV10 single point (10 atoms, 392 k-points, spin-polarised): 12 min on 4 vCPUs (Intel Xeon).", "Our DFT code, r²SCAN+rVV10 single point (10 atoms, 392 k-points, spin-polarised): 9.5 min on 16 vCPUs (Intel Xeon).", "Together these used 17 vCPU-hours."]}}